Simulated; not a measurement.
{"formula": "ZnBeGe2N4", "space_group": "I-4", "property": "band gap", "method": {"name": "HSE06, without phonons or spin–orbit coupling, but for the values that name the coupling", "program": "dft", "known_error": "In our tests on 150 semiconductors to which it gave 1 to 4 eV, HSE06 missed the measured gap by 0.3 eV on average, and was up to about 1 eV too narrow in ionic ones."}, "structure": {"cell": {"a": 4.352, "c": 8.648}, "sites": [["Zn", "2a", 0, 0, 0], ["Be", "2c", 0, 0.5, 0.25], ["Ge", "2b", 0, 0, 0.5], ["Ge", "2d", 0, 0.5, 0.75], ["N", "8g", 0.2286, 0.2429, 0.3658]], "relaxed_in": "r²SCAN", "starting_structure": "a calculated one from the Open Quantum Materials Database"}, "values": {"band_gap_eV": 3.83, "gap_type": "direct", "valence_top_at": "Γ", "conduction_bottom_at": "Γ", "least_direct_gap_eV": 3.83, "band_gap_with_spin_orbit_eV": 3.83}, "ground_state": {"method": "r²SCAN", "program": "dft", "energy_above_hull_meV_per_atom": 38, "band_gap_eV": 2.91, "magnetic_order": "none"}, "notes_on_the_results": {"notes": ["Spin–orbit coupling doesn't change the gap in r²SCAN on this structure, and so is taken not to change HSE06's."]}, "run_times": {"this_property": ["HSE06 single point (8 atoms, 128 k-points): 14 s on 16 vCPUs (AMD EPYC).", "r²SCAN+SOC single point with band energies (8 atoms, 128 k-points, with a search for the band edges over many further k-points): 18 s on 16 vCPUs (AMD EPYC).", "Together these used 8.5 vCPU-minutes.", "Of these, the runs added for a study of the band edges with spin–orbit coupling (methods run: r²SCAN+SOC) used 4.8 vCPU-minutes.", "A calculation may also rest on runs that weren't added for it."]}}